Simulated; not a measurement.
{"formula": "Sr6ZrO8", "space_group": "Fm-3m", "property": "doping limits", "method": {"name": "r²SCAN supercells of the charged native defects, at one k-point, corrected for their size, and set against HSE06's band edges", "program": "VASP 6.6.1, with our DFT code for the band edges and the permittivity, and pydefect 0.10.1 for the correction", "known_error": "Where two crystals' limits differed by 0.75 eV or more, the one with the lower value had reached the higher measured carrier density in 26 of 26 p-type pairs, mostly against three oxides, and 36 of 47 n-type ones, and in wide gaps the limits can be too hopeful by 0.7 eV or more."}, "notes": ["The limits are from vacancies of Sr, Zr and O; interstitial Sr, Zr and O; the antisites O on Sr, O on Zr, Sr on O, Zr on O, Zr on Sr and Sr on Zr. Net charges are in brackets, with any spin. With its electrons paired, each is taken at its usual charges, or, if it has none, at growing charges of both signs, up to one that is too great for it, and beyond 4 only as far as its ions' full charges lead. Unpaired electrons are tried where one of those states has a level for them. A listed state needn't be the defect's stable one anywhere in the gap, and at a high charge may include carriers that the host traps beside it. The supercell has 60 atoms, and its images lie 10.1 Å apart. There, at one mean-value k-point, away from Γ, VASP relaxed 92 defect structures with PBEsol, and then, with r²SCAN, each defect's best at each charge that it held. A relaxation stops, often at its first step in the second functional, once it is predicted to gain under 4 meV more in the first or 8 meV in the second, and that gain is counted. One that runs out of steps may have up to 50 meV left. The size correction (after Kumagai and Oba) uses a static permittivity of 13.7.", "A limit is the Fermi level at which the first of these native defects costs nothing, and says nothing of whether a dopant dissolves or is shallow.", "The remaining notes are on the crystal's structure and ground state.", "The gap in r²SCAN is typically 20 to 30% too narrow, by our tests."], "caution": "Some of these results are doubtful; see the notes after them.", "structure": {"cell": {"a": 10.145}, "sites": [["Sr", "24d", 0, 0.25, 0.25], ["Zr", "4a", 0, 0, 0], ["O", "8c", 0.25, 0.25, 0.25], ["O", "24e", 0.211, 0, 0]], "relaxed_in": "r²SCAN", "starting_structure": "a calculated one from the Alexandria database"}, "values": {"host_band_gap_eV": 5.3, "p_type_limit_above_valence_band_eV": 1.38, "n_type_limit_below_conduction_band_eV": -0.07, "growth_for_these_limits": "the best for each doping"}, "ground_state": {"method": "r²SCAN", "program": "our DFT code", "energy_above_hull_meV_per_atom": 19, "magnetic_order": "none"}, "notes_on_the_results": {"notes": ["Aligned by the mean electrostatic potential, HSE06's valence-band top lies 0.74 eV below r²SCAN's, and its conduction-band bottom 0.24 eV above r²SCAN's, whose gap is 4.32 eV with the supercell's settings. HSE06 can make a gap this wide too narrow, and both limits too hopeful. In our tests the limits were up to 0.7 eV too hopeful in main-group oxides and nitrides, and the gaps fell shortest in salts, while those of titanates and a tantalate were about right. The chemical potentials are bounded by the crystal's competing phases, calculated in our DFT code with r²SCAN at 0 K, and by O₂ at 1000 K and 1 bar, with free energies from CODATA and the NIST-JANAF tables. Any lower form of its own formula is ignored. These energies put the crystal 19 meV per atom above its competing phases of other formulas, which is within the functional's error, so it is taken as level with them, which narrows the chemical potentials' range or fixes them.", "p-type limit: 1.38 eV, counted from the valence-band top into the gap. With the Fermi level there, interstitial Sr (2+) costs nothing. This is with chemical potentials, counted from the elements at 0 K, of −4.85 eV for Sr, −9.81 eV for Zr and −1.10 eV for O, in equilibrium with O₂ gas at 1000 K and 1 bar, solid SrO from the Materials Project and solid SrZrO₃ from the Materials Project.", "In that growth, with the Fermi level at the valence-band top, the formation energies, in the order in which the donors would pin it, are −2.76 eV for interstitial Sr (2+), −1.99 eV for Zr on Sr (2+), −3.08 eV for interstitial Zr (4+), −1.21 eV for the O vacancy (2+), −2.27 eV for Sr on O (4+), −0.50 eV for Sr on O (3+, spin 1/2), −0.91 eV for Zr on O (6+), 0.32 eV for Zr on O (5+, spin 1/2), 0.34 eV for interstitial Zr (3+, spin 1/2), 2.73 eV for Zr on O (4+), 2.76 eV for Sr on O (2+), 1.50 eV for the O vacancy (+, spin 1/2), 5.83 eV for Zr on O (3+, spin 1/2), 2.52 eV for Zr on Sr (+, spin 1/2), 9.67 eV for Zr on O (2+, spin 1), 5.60 eV for O on Zr (+, spin 3/2) and 13.85 eV for Zr on O (+, spin 3/2). For a lower form of Zr on O (6+) there is only a rough estimate from PBEsol, by which it would pin the Fermi level later. Interstitial Sr (2+) has 6 O at 2.60 to 2.87 Å.", "n-type limit: −0.07 eV, counted from the conduction-band bottom into the gap, and so inside the band. Only with the Fermi level there would the Sr vacancy (2−) cost nothing. In a gap this wide, the error in that edge leaves it open whether n-type doping is hindered. This is with chemical potentials, counted from the elements at 0 K, of 0.00 eV for Sr, −0.11 eV for Zr and −5.95 eV for O, in equilibrium with elemental Sr, solid SrO from the Materials Project and solid SrZrO₃ from the Materials Project.", "In that growth, with the Fermi level at the conduction-band bottom, the formation energies, in the order in which the acceptors would pin it, are 0.15 eV for the Sr vacancy (2−), 0.36 eV for Sr on Zr (2−), 2.54 eV for the Zr vacancy (4−), 3.16 eV for O on Sr (4−), 2.03 eV for interstitial O (2−), 4.33 eV for Zr on O (4−), 6.94 eV for O on Zr (6−), 3.51 eV for Zr on O (3−, spin 1/2), 4.65 eV for O on Sr (3−, spin 1/2), 7.80 eV for O on Zr (5−, spin 1/2), 3.44 eV for Zr on O (2−), 5.35 eV for the Zr vacancy (3−, spin 1/2), 7.97 eV for O on Zr (4−), 10.91 eV for Sr on O (4−), 6.38 eV for O on Sr (2−), 9.99 eV for Sr on O (3−, spin 1/2), 3.42 eV for Zr on O (−, spin 1/2), 10.74 eV for O on Zr (3−, spin 1/2), 3.82 eV for interstitial O (−, spin 1/2), 4.08 eV for Sr on Zr (−, spin 1/2), 4.21 eV for the Sr vacancy (−, spin 1/2), 9.34 eV for Sr on O (2−), 14.55 eV for O on Zr (2−), 9.77 eV for Sr on O (−, spin 1/2), 10.28 eV for O on Sr (−, spin 1/2) and 17.71 eV for O on Zr (−, spin 1/2). Where a defect costs more at a greater charge, by these energies it never takes that charge with the Fermi level in the gap. For a lower form of O on Sr (4−) there is only a rough estimate from PBEsol, by which it would pin the Fermi level later. Around the Sr vacancy (2−), its 6 nearest O (at first 2.54 to 2.57 Å away) move about 0.15 Å outwards.", "O on Sr (2+), O on Sr (+) and O on Zr (2+) are left out, since each doesn't hold that charge here, and takes electrons from the valence band or from distant atoms. Whether a defect holds a charge was tested only in PBEsol or r²SCAN, so a state that is left out might be held with the Fermi level between r²SCAN's band edge and HSE06's. A hole or an electron in a wide orbital that is made of a band's own states is taken to move with that band's edge from r²SCAN to HSE06. The formation energies above include that change, which is 0.48 eV for Sr on O (4−) and 0.24 eV for Sr on O (3−, spin 1/2)."]}, "run_times": {"this_property": ["Our DFT code, r²SCAN single point (15 atoms, 4×4×4 k-mesh): 7 s on 4 vCPUs (Intel Xeon 6975P-C).", "Our DFT code, HSE06 single point with band energies (15 atoms, 3×3×3 k-mesh, bands at 1 k-point): 19 s on 16 vCPUs (AMD EPYC).", "Our DFT code, r²SCAN single point with band energies (15 atoms, 4×4×4 k-mesh, bands at 4 k-points): 6 s on 4 vCPUs (Intel Xeon).", "Our DFT code, r²SCAN DFPT Γ-point phonons, permittivity and Born charges with their ground state (15 atoms, 4×4×4 k-mesh, further k-points of its own for the field's response): 73 s on 4 vCPUs (AMD EPYC 9R45).", "pydefect, finite-size charge corrections, 139 runs: 2 to 3 s each on 4 vCPUs, summing to 4.8 min.", "Its runs, timed or not, include those on the perfect crystal, and any on an element, but not those behind its hull of competing phases."]}}